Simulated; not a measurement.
{"formula": "RbBrCl4", "space_group": "P-1", "property": "effective masses", "method": {"name": "r²SCAN+rVV10 without spin–orbit coupling or phonons, as the bare bands' conductivity masses, averaged over each edge's carriers at 300 K", "program": "The DFT code and BoltzTraP2 26.3.1", "known_error": "We have no test on bands as narrow as its holes', whose masses depend strongly on the functional, and whose real carriers often hop as small polarons, while in our tests the electrons' masses of 12 semiconductors were 8% off HSE06's."}, "notes": ["A carrier's mass is the harmonic mean over directions.", "The distance to the next band is the least at one k-point, among the states within 0.1 eV of the edge.", "Coordinates of k are in the reciprocal axes of the conventional cell.", "The remaining notes are on the crystal's structure and ground state.", "The gap of a halide in r²SCAN+rVV10 is typically 25 to 35% too narrow, by our tests."], "caution": "Some of these results are doubtful; see the notes after them.", "values": {"electron_mass_mₑ": 1.5, "electron_masses_by_direction_mₑ": {"at 16° from [1−11]": 0.53, "at 18° from b": 11, "at 11° from [10−1]": 22}, "electron_density_of_states_mass_mₑ": 4.1, "effective_density_of_conduction_states_at_300_K_per_cm3": 2.1e+20, "conduction_bottom_at": "zone-boundary point k = (0.5, 0.5, 0.5)", "distance_to_the_next_conduction_band_eV": 0.28, "hole_mass_mₑ": 7.8, "hole_masses_by_direction_mₑ": {"at 4° from b": 3.8, "at 15° from the normal to the ab plane": 9.8, "at 15° from a": 49}, "hole_density_of_states_mass_mₑ": 11, "effective_density_of_valence_states_at_300_K_per_cm3": 9.4e+20, "valence_top_at": "near k = (0.14, −0.36, 0.14)", "distance_to_the_next_valence_band_eV": 0.06}, "structure": {"cell": {"a": 5.731, "b": 7.871, "c": 9.378, "alpha": 62.98, "beta": 80.16, "gamma": 87.53}, "sites": [["Rb", "2i", 0.1906, 0.4426, 0.2244], ["Br", "2i", 0.2874, 0.0186, 0.8635], ["Cl", "2i", -0.0458, 0.187, 0.6725], ["Cl", "2i", 0.2872, 0.6458, 0.4778], ["Cl", "2i", 0.2882, 0.7388, 0.8227], ["Cl", "2i", 0.2896, 0.3003, 0.8997]], "relaxed_in": "r²SCAN+rVV10", "starting_structure": "a calculated one from the Alexandria database"}, "ground_state": {"method": "r²SCAN+rVV10", "program": "dft", "energy_above_hull_meV_per_atom": 22, "magnetic_order": "none"}, "notes_on_the_results": {"notes": ["HSE06 puts the valence top at zone-boundary point k = (0.5, 0.5, 0.5), so the holes' masses may differ from these.", "The remaining notes are on the crystal's structure and ground state.", "The crystal's relaxation moved far from the starting structure."]}, "run_times": {"this_property": ["r²SCAN+rVV10 single point with band energies, 5 runs (12 atoms, 30 k-points): from 18 s (bands at 306 k-points) to 23 s (bands at 267 k-points) on 16 vCPUs (Intel Xeon), summing to 1.7 min.", "r²SCAN+rVV10 single point with band energies (12 atoms, 30 k-points, bands at 1 k-point): 12 s on 4 vCPUs (Intel Xeon).", "BoltzTraP2, band interpolation and Boltzmann transport (12 atoms, 7 bands, 619 irreducible k-points): 11 s on 4 vCPUs (AMD EPYC).", "Together these used 28 vCPU-minutes."]}}